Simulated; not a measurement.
{"formula": "Sr3Ag3Sn", "space_group": "C2/m", "property": "electric field gradients and quadrupole couplings", "method": {"name": "r²SCAN", "program": "dft", "known_error": "In our tests on 74 crystals, 83 quadrupole couplings of various elements lay typically 10% from the measured ones, and within 25% four times in five, though small ones can be far off."}, "notes": ["The gradients are for atoms at rest. Vzz is the tensor's principal value of largest size. A coupling is the size of eQVzz/h, for the isotope's tabulated quadrupole moment Q (Stone, IAEA, INDC(NDS)-0833, 2021). A site's number counts its element's sites in the structure's order.", "Spin–orbit coupling is left out, which can move the gradients at and beside Sn. In our tests it moved some heavy elements' by next to nothing, and Bi's in Bi₂Se₃ by over half."], "caution": "Some of these results are doubtful; see the notes after them.", "values": {"sites": {"Sr1": {"Vzz_1e21_V_per_m2": -3.42, "asymmetry": 0.68, "Vzz_axis": "at 17° to its shortest bond (to Ag)", "isotope": "87Sr", "quadrupole_coupling_size_MHz": 25.2, "highest_NQR_line_MHz": 4.04}, "Sr2": {"Vzz_1e21_V_per_m2": -2.88, "asymmetry": 0.21, "Vzz_axis": "along b", "isotope": "87Sr", "quadrupole_coupling_size_MHz": 21.2, "highest_NQR_line_MHz": 3.52}, "Sr3": {"Vzz_1e21_V_per_m2": 3.31, "asymmetry": 0.04, "Vzz_axis": "at 72° to its shortest bond (to Ag)", "isotope": "87Sr", "quadrupole_coupling_size_MHz": 24.4, "highest_NQR_line_MHz": 4.07}, "Ag1": {"Vzz_1e21_V_per_m2": 14.7, "asymmetry": 0.47}, "Ag2": {"Vzz_1e21_V_per_m2": 4.22, "asymmetry": 0.9}, "Ag3": {"Vzz_1e21_V_per_m2": -11.0, "asymmetry": 0.39}, "Sn": {"Vzz_1e21_V_per_m2": 6.56, "asymmetry": 0.04}}}, "structure": {"cell": {"a": 11.796, "b": 4.736, "c": 16.914, "beta": 111.92}, "sites": [["Sr", "4i", 0.08, 0, 0.4071], ["Sr", "4i", 0.1015, 0, 0.9251], ["Sr", "4i", 0.2648, 0, 0.224], ["Ag", "4i", 0.3835, 0, 0.4383], ["Ag", "4i", 0.3934, 0, 0.9255], ["Ag", "4i", 0.4479, 0, 0.7767], ["Sn", "4i", 0.2302, 0, 0.6306]], "relaxed_in": "r²SCAN", "starting_structure": "a calculated one from the Alexandria database"}, "ground_state": {"method": "r²SCAN", "program": "dft", "energy_above_hull_meV_per_atom": 88, "magnetic_order": "none"}, "notes_on_the_results": {"notes": ["At Ag1, Ag2, Ag3 and Sn, a coarser mesh of k-points may change the gradient by up to a quarter, or by 0.04 × 10²¹ V/m² where it is small.", "Where the asymmetry is near 1, Vzz's sign and axis say little.", "The remaining notes are on the crystal's structure and ground state.", "The crystal's relaxation moved far from the starting structure."]}, "run_times": {"this_property": ["r²SCAN single point with electric field gradients, 2 runs (14 atoms): 18 s (225 k-points) and 64 s (480 k-points) on 16 vCPUs."]}}